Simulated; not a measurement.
{"formula": "BiMoO4", "space_group": "Cmcm", "property": "a calculation that gave no result", "of": {"calculation": "magnetocrystalline anisotropy", "settings": {"functional": "r2SCAN", "self-consistent": false}}, "method": {"name": "magnetocrystalline anisotropy, for the crystal as relaxed in r²SCAN+U (U = 2.7 eV on Mo)", "program": "dft"}, "notes": ["The remaining notes are on the crystal's structure and ground state.", "r²SCAN+U can choose the wrong magnetic order, or give one to a crystal that really has none.", "A U can give moments to a compound with one d electron that really has none, as it does the metal SrVO₃, and VO₂, whose ions really pair."], "caution": "The crystal's structure or ground state is in some doubt; see the notes after the results.", "structure": {"cell": {"a": 3.87, "b": 15.139, "c": 5.595}, "sites": [["Bi", "4c", 0, 0.3076, 0.25], ["Mo", "4c", 0, 0.0834, 0.25], ["O", "4a", 0, 0, 0], ["O", "4c", 0, 0.5907, 0.25], ["O", "8f", 0, 0.1877, 0.0149]], "relaxed_in": "r²SCAN+U (U = 2.7 eV on Mo)", "starting_structure": "a calculated one from the Alexandria database"}, "ground_state": {"method": "r²SCAN+U", "program": "dft", "energy_above_hull_meV_per_atom": 42, "magnetic_order": "ferromagnetic", "kind_of_order_is_decided_in_this_method": false}, "notes_on_the_results": {"notes": ["The anisotropy is not settled, since its moments vanish in this functional.", "The remaining notes are on the crystal's structure and ground state.", "The magnetic order is undecided, since the lowest states are too close to rank with confidence.", "The crystal comes out as a metal with its U, which suits insulators: a U favours moments, and an order of charges or orbitals that would open a gap can be missed."]}, "run_times": {"this_calculation": ["r²SCAN single point with force-theorem magnetic anisotropy, stopped by an error, 3 runs (12 atoms, 288 k-points, spin-polarised): 37 to 86 s each on 16 vCPUs (AMD EPYC), summing to 2.8 min."]}}